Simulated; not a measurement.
{"formula": "BiGaCl", "space_group": "P-1", "property": "band gap", "method": {"name": "HSE06, without phonons or spin–orbit coupling, but for the values that name the coupling", "program": "dft", "known_error": "In our tests HSE06 closed several narrow gaps, of up to 0.3 eV, and an optical one of 0.75 eV. A zero can also be false where the real crystal has a lower symmetry."}, "notes": ["The calculation keeps the crystal's symmetry, so it could miss a gap that needs orbitals or charges to order, or atoms to pair.", "The change that spin–orbit coupling makes to the gap is from HSE06 made self-consistent with it.", "A gap that the coupling opens usually lies between inverted bands.", "The remaining notes are on the crystal's structure and ground state.", "The ground state's two gaps alone don't show whether spin–orbit coupling has inverted the bands."], "caution": "The crystal's structure or ground state is in some doubt; see the notes after the results.", "values": {"band_gap_eV": 0.0, "band_gap_with_spin_orbit_eV": 0.94}, "structure": {"cell": {"a": 4.851, "b": 5.777, "c": 7.303, "alpha": 69.14, "beta": 78.92, "gamma": 68.77}, "sites": [["Bi", "2i", 0.1728, 0.1702, 0.0163], ["Ga", "2i", 0.1844, 0.4069, 0.6214], ["Cl", "2i", 0.3659, 0.7653, 0.5662]], "relaxed_in": "r²SCAN+rVV10", "starting_structure": "a calculated one from the Alexandria database"}, "ground_state": {"method": "r²SCAN+rVV10", "program": "dft", "energy_above_hull_meV_per_atom": 50, "band_gap_eV": 0.0, "band_gap_with_spin_orbit_eV": 0.82, "magnetic_order": "none"}, "notes_on_the_results": {"notes": ["The valence and conduction bands overlap, by at least 0.04 eV.", "The remaining notes are on the crystal's structure and ground state.", "The crystal's relaxation moved far from the starting structure.", "The ground state's bands, in r²SCAN+rVV10, touch or overlap only slightly, and that functional can close a real gap."]}, "run_times": {"this_property": ["HSE06 single point with band energies (6 atoms, 112 k-points, bands at 5 k-points): 30 s on 16 vCPUs (Intel Xeon).", "HSE06+SOC single point with band energies (6 atoms, 112 k-points, bands at 4 k-points): 90 s on 16 vCPUs (AMD EPYC).", "Together these used 32 vCPU-minutes."]}}